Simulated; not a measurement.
{"formula": "La2W2O9", "space_group": "P-1", "property": "thermal expansion", "method": {"name": "the quasi-harmonic approximation to first order (Grüneisen's relation), by finite displacements in r²SCAN", "program": "The DFT code for the forces and stresses, with our own scripts for the phonons and their sums", "known_error": "In our test of r²SCAN on 31 insulators without moments, mostly simple and all bonded in three dimensions, which left out unsettled results, the mean coefficient near 300 K was typically 9% from the measured one, and nine in ten were within 20%."}, "notes": ["The values leave out spin–orbit coupling.", "The remaining notes are on the crystal's structure and ground state.", "In a wide-gap oxide of Ti, V, Nb, Ta, Mo or W, the gap in r²SCAN is typically 0 to 15% below the measured edge of absorption, by our tests."], "structure": {"cell": {"a": 7.048, "b": 7.291, "c": 7.305, "alpha": 70.41, "beta": 83.42, "gamma": 84.98}, "sites": [["La", "2i", 0.124, 0.4123, 0.2708], ["La", "2i", 0.3427, 0.8486, 0.7419], ["W", "2i", 0.222, 0.9384, 0.2711], ["W", "2i", 0.3435, 0.3543, 0.7972], ["O", "2i", 0.0091, 0.0956, 0.2287], ["O", "2i", 0.1582, 0.7458, 0.4908], ["O", "2i", 0.1545, 0.3539, 0.6502], ["O", "2i", 0.1818, 0.5282, 0.9039], ["O", "2i", 0.2275, 0.818, 0.0887], ["O", "2i", 0.3127, 0.0899, 0.4167], ["O", "2i", 0.3565, 0.1971, 0.0545], ["O", "2i", 0.4787, 0.4649, 0.2919], ["O", "2i", 0.4873, 0.1543, 0.7233]], "relaxed_in": "r²SCAN", "starting_structure": "a measured one from the Crystallography Open Database"}, "values": {"mean_linear_expansion_at_300_K_1e-6_per_K": null}, "ground_state": {"method": "r²SCAN", "program": "dft", "energy_above_hull_meV_per_atom": 0, "magnetic_order": "none"}, "notes_on_the_results": {"notes": ["The expansion isn't settled, since its modes vary too much over the zone: a set of wavevectors and a finer one give mean linear coefficients of 8.7 and 7.1 × 10⁻⁶/K, and differ by up to 9.6 in one direction. The numbers that follow may be far off, and aren't counted as results. The phonons are frozen waves at 4 special wavevectors, in supercells of up to 52 atoms, with the crystal pulled and pushed by up to 0.8%. As a check, a set that samples the zone more coarsely (one special wavevector, in a supercell of 52 atoms) gives a mean coefficient of 8.7 × 10⁻⁶/K and a mean Grüneisen parameter of 1.04. In one direction the two sets' coefficients differ by up to 9.6 × 10⁻⁶/K. Both sets were chosen by the learned potential PET-OMat, which gives 5.3 × 10⁻⁶/K for the mean coefficient, on a structure that the potential relaxed and DFT didn't.", "At 300 K the mean linear coefficient is 7.1 × 10⁻⁶/K: 12.5 along a, −4.5 along b and 13.9 along c. The mean coefficient is 6.1 at 200 K, 7.6 at 400 K, 7.8 at 500 K, 8.1 at 700 K and 8.3 at 1000 K, and averages 7.9 from 300 to 1000 K. By 1300 K its length in one direction has changed by over 1.7%, beyond which this first-order theory isn't trusted. At face value, and if the crystal stays solid, it gives 8.3 at 1300 K. The modes and the stiffness are kept as at 0 K, so above 300 K a real crystal's coefficient usually rises further than these do. At 100 K these wavevectors give 4.1, which may be far off, since they stand poorly for the lowest modes.", "At 300 K the coefficient is the mean Grüneisen parameter, 0.84, times the heat capacity, 2.34 J/(K cm³), over three times the bulk modulus, 92.9 GPa by Reuss's bound, all at the volume that zero-point motion gives at 0 K. The first two multiply to the thermal pressure coefficient, by which the pressure rises at fixed volume: 1.97 MPa/K. The full quasi-harmonic approximation, which lets the crystal soften as it swells, gives 7.3 × 10⁻⁶/K, and in insulators tends to overshoot.", "The lowest third of the modes, at 117 cm⁻¹ on average and with 43% of their kinetic energy on La, have a Grüneisen parameter of 1.08, and add 3.8 × 10⁻⁶/K to the mean coefficient. For the middle third (297 cm⁻¹, 89% on O) those are 0.74 and 2.3, and for the highest (655 cm⁻¹, 95% on O) 0.55 and 1.0. In the coarser set of wavevectors the parameters differ from these by up to 0.49, and the frequencies by up to 1%. Modes with a negative Grüneisen parameter cancel 11% of what the rest adds. In the coarser set that share is 8%.", "In so low a symmetry the expansion's principal directions needn't be the cell's axes. The three principal coefficients are −7.1, 11.3 and 17.0 × 10⁻⁶/K at 300 K. The lowest lies at 76° to a, 19° to b and 87° to c, and the highest at 51° to a, 72° to b and 46° to c. At that rate α changes by −0.30°, β changes by +0.34° and γ changes by +0.53° for each 1000 K.", "Zero-point motion changes the static crystal's volume by +0.50%, and warming to 300 K by a further +0.42%, which makes 13.62 Å³ per atom. That takes the bulk modulus from the static crystal's 95.9 GPa to 91.5. The heat capacity at 300 K is 19.1 J/(K·mol of atoms) at constant volume, and 19.2 at constant pressure.", "In DFT the crystal passes our test of stability at the wavevectors that give these numbers, near the volume that zero-point motion gives it. It is stable throughout the zone in the learned potential PET-OMat, on a structure that the potential relaxed and DFT didn't. But in the learned potential PET-MAD, which relaxes the structure in place of DFT, the crystal has an imaginary mode of 32i cm⁻¹ at rest or under a slight strain. None of the distortions that DFT tried, frozen in with nothing relaxed, lowers its energy noticeably. If it has a very soft mode after all, so few wavevectors miss what that adds. Left out are defects, melting and other changes of phase, and any anharmonicity beyond the modes' shift with strain.", "A separate calculation of its harmonic spectrum, by frozen waves, found no imaginary mode at its own wavevectors."]}, "run_times": {"this_property": ["The learned potential PET-MAD, relaxation, and quasi-harmonic phonons in supercells (26-atom unit cell): 6.3 min on 16 vCPUs (AMD EPYC).", "The learned potential PET-OMat, relaxation, and quasi-harmonic phonons in supercells (26-atom unit cell): 4.9 min on 16 vCPUs (AMD EPYC).", "The learned potential PET-MAD, search for soft phonons and shears in small supercells, with nothing relaxed (26-atom unit cell, 8 irreducible q-points): 1.8 min on 4 vCPUs (Intel Xeon).", "The learned potential PET-OMat, search for soft phonons and shears in small supercells, with nothing relaxed (26-atom unit cell, 8 irreducible q-points): 75 s on 4 vCPUs (Intel Xeon).", "r²SCAN single point, 2012 runs: from 10 s (26 atoms, 120 k-points) to 1.7 min (52 atoms, 18 k-points) on 16 vCPUs, summing to 17 h.", "Together these used 274 vCPU-hours."]}}